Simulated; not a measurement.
{"formula": "CaY2ZrO6", "space_group": "R3", "property": "point defect", "of": {"defect": "Zr vacancy"}, "method": {"name": "r²SCAN supercell at one k-point, searched from several starting structures in PBEsol, corrected for its size, and set against HSE06's band edges", "program": "VASP 6.6.1, with our DFT code for the band edges and the permittivity, and pydefect 0.10.1 for the correction", "known_error": "This sort of defect wasn't checked systematically, but donors' levels deeper than 0.1 eV were 0.4 eV from measured ones on average, and anion vacancies' 0.6 eV, and localised holes were up to 0.8 eV too deep; formation energies were 0.5 eV off for Schottky and Frenkel pairs, nearly all in halides, and a like calculation of neutral oxygen vacancies was 0.8 eV off."}, "notes": ["Charges from +4 to −4 were calculated, in a supercell of 60 atoms whose images lie 10.0 Å apart. There, at one mean-value k-point, away from Γ, VASP relaxed 71 defect structures with PBEsol, and then, with r²SCAN, the best at each charge that the defect held. A relaxation stops, often at its first step in the second functional, once it is predicted to gain under 4 meV more in the first or 8 meV in the second, and that gain is counted. One that runs out of steps may have up to 50 meV left. The size correction (after Kumagai and Oba) uses a static permittivity of 14.8 to 15.3 by axis.", "At a charge of −2 or above, the vacancy's holes can bond the anions around it in many ways. So further starting structures brought those anions together, or moved one towards the empty site. The most promising new structures, if any, were also relaxed in r²SCAN, and count where it finds them clearly lower. A still lower one isn't ruled out.", "The remaining notes are on the crystal's structure and ground state.", "The gap in r²SCAN is typically 20 to 30% too narrow, by our tests."], "caution": "Some of these results are doubtful; see the notes after them.", "structure": {"cell": {"a": 5.707, "c": 14.949}, "sites": [["Ca", "3a", 0, 0, 0], ["Y", "3a", 0, 0, 0.2188], ["Y", "3a", 0, 0, 0.7207], ["Zr", "3a", 0, 0, 0.5086], ["O", "9b", 0.01, 0.3697, 0.7807], ["O", "9b", 0.0586, 0.6748, 0.2741]], "relaxed_in": "r²SCAN", "starting_structure": "a calculated one from the Alexandria database"}, "values": {"host_band_gap_eV": 6.23, "stable_charges": null, "transition_levels": [{"charges": "+4/+3", "above_valence_band_eV": 0.41, "below_conduction_band_eV": 5.82}, {"charges": "+3/+2", "above_valence_band_eV": 1.19, "below_conduction_band_eV": 5.04}, {"charges": "+2/+1", "above_valence_band_eV": null, "below_conduction_band_eV": null}, {"charges": "+1/0", "above_valence_band_eV": null, "below_conduction_band_eV": null}, {"charges": "0/-1", "above_valence_band_eV": 1.56, "below_conduction_band_eV": 4.67}, {"charges": "-1/-2", "above_valence_band_eV": 1.8, "below_conduction_band_eV": 4.43}, {"charges": "-2/-3", "above_valence_band_eV": null, "below_conduction_band_eV": null}, {"charges": "-3/-4", "above_valence_band_eV": 2.5, "below_conduction_band_eV": 3.73, "kind": "hole localised at the defect"}], "formation_energy_with_fermi_level_at_valence_band_top_eV": {"+4": 3.18, "+3": 3.58, "+2": 4.77, "+1": null, "0": 7.31, "-1": 8.87, "-2": 10.68, "-3": 12.71, "-4": 15.22}, "formation_energy_with_fermi_level_in_mid_gap_eV": 2.76, "growth_for_these_energies": {"favours_the_defect": "most", "chemical_potentials_from_elements_at_0_K_eV": {"Zr": -9.29}, "in_equilibrium_with": ["the phases into which the crystal would decompose, in its place", "O₂ gas at 1000 K and 1 bar", "solid CaZrO₃ from the Materials Project", "solid Ca₂ZrO₄ (structure by analogy)"]}, "opposite_growth": {"chemical_potentials_from_elements_at_0_K_eV": {"Zr": -0.14}, "in_equilibrium_with": ["the phases into which the crystal would decompose, in its place", "solid CaZrO₃ from the Materials Project", "solid Ca₂ZrO₄ (structure by analogy)", "solid Zr₂O from OQMD"], "adds_to_formation_energy_eV": 9.15}, "unpaired_electrons": {"+4": 0, "+3": 1, "+2": 0, "0": 0, "-1": 1, "-2": 0, "-3": 1, "-4": 0}, "capture_of_a_carrier": {"charge_before": -3, "captures": "electron", "zero_phonon_line_eV": 3.73, "relaxation_energy_eV": 1.15, "mean_phonon_energy_meV": 48, "huang_rhys_factor": 23.9, "classical_barrier_to_nonradiative_capture_eV": 1.45, "emission_peak_if_radiative_eV": 2.58, "emission_width_at_300_K_eV": 0.65}}, "ground_state": {"method": "r²SCAN", "program": "our DFT code", "energy_above_hull_meV_per_atom": 43, "magnetic_order": "none"}, "notes_on_the_results": {"notes": ["Aligned by the mean electrostatic potential, HSE06's valence-band top lies 0.75 eV below r²SCAN's, and its conduction-band bottom 0.30 eV above r²SCAN's, whose gap is 5.17 eV with the supercell's settings. Unless it is said below, a deep level stays put while those edges move, so its depth changes by that edge's shift.", "The level (+1/0) isn't settled: at a charge of +1, its electron might trap itself in so polar a crystal, and no distortion that would trap it was calculated. Whatever that state's energy, the charges +2 and 0 cross 1.27 eV above the valence-band top and 4.96 eV below the conduction-band bottom. The charge of 0 may not be stable at all, since the state at a charge of +1 may lie lower. The level (−2/−3) isn't settled, since if the localised hole comes out too deep, it comes out too near the valence band. The crossing (−2/−4) doesn't depend on that, and lies 2.27 eV above the valence-band top. At the level (−3/−4) the hole is localised on a single O (one with 1 Ca and 2 Y neighbours). Its energy is taken from the orbital that it empties, in the distorted cell with that orbital filled, since r²SCAN would spread it out, and moves with the valence-band top from r²SCAN to HSE06.", "At a charge of −4, its 6 nearest O (at first 2.08 to 2.17 Å away) move about 0.35 Å outwards. At a charge of −2, one O atom nearby moves 1.5 Å, and then has 1 O at 1.50 Å. At a charge of −1, with one unpaired electron and 72% of the atoms' spin on three O, one O atom nearby moves 1.4 Å, and then has 1 O at 1.42 Å. At a charge of 0, one O atom nearby moves 1.7 Å, and then has 2 O at 1.47 to 1.49 Å. At a charge of +2, one O atom nearby moves 2.1 Å, into the empty site, and then has 2 O at 1.47 to 1.51 Å, while one other O atom moves 1.1 Å, and 5 atoms have between them formed 3 O–O bonds of 1.47 to 1.51 Å. At a charge of −3 the defect has the localised hole. 77% of its orbital is on one O, with 7% on another O nearby. The first O's 2 bonds to Y, of 2.09 to 2.15 Å, lengthen by between 0.13 and 0.16 Å, and its bond to Ca, of 2.24 Å, lengthens by 0.10 Å.", "These energies put the crystal 43 meV per atom above its competing phases of other formulas, so it is taken as level with them, which narrows the chemical potentials' range or fixes them.", "At a charge of −3 the defect can capture an electron from the conduction-band bottom, which frees 3.73 eV. The atoms then move, by 2.7 amu^½ Å in mass-weighted distance, and give 1.15 eV to phonons, so the emission peaks at 2.58 eV. Of that relaxation, 0.37 eV is the correction for the cell's size, mostly for the ions' polarisation beyond it. The motion and its forces are only those within the cell. By the forces that set off that motion, the phonons' mean energy is 48 meV, and so the Huang–Rhys factor is 24. That makes the band 0.55 eV wide at half its height in the cold, and 0.65 eV at 300 K. The two states' parabolas cross 1.4 eV up, which is the classical barrier to capture without light. Any error in HSE06's gap passes into these energies. Stiff modes rule the phonons' mean energy, so the Huang–Rhys factor is a lower bound. The electron is taken from its band's edge, though by this method it first traps itself in this crystal, by 0.60 eV, which would lower the zero-phonon line by as much. In our tests in GaN, this method's emission peaks were 0.15 to 0.9 eV too low.", "These further numbers aren't settled. A state at a charge of +1 isn't counted, since this method can't put a further, loosely held hole on the same footing as the trapped first one. If it is counted, then by r²SCAN's own states, at +4, +3, +2, +1, 0, −1, −2, −3 and −4, without the trapped one, the metastable (+2/+1) lies 1.18 eV above the valence-band top, (+3/+1) lies 1.18 eV above the valence-band top and (+1/0) lies 1.36 eV above the valence-band top.", "There is only a bound on the energy at a charge of +1, so the levels on either side aren't settled. With the Fermi level at the conduction-band bottom, Y on Zr's site and a distant vacancy of Y together cost 1.9 eV less, so there this vacancy may turn into such a pair. By this method a hole also traps itself in the perfect crystal, by 0.76 eV, so no more than the rest of its depth binds it to the defect.", "These numbers aren't settled, and are only for information. The charges that came out stable are +4, +3, +2, 0, −1, −2, −3 and −4. With the Fermi level at the valence-band top, the formation energy came out at 10.81 eV or less at a charge of +1. A bound isn't a run's energy, but that of the next charge with a weakly bound carrier added. Counted from the valence-band top, the runs put the level (+2/0) at 1.27 eV and the level (−2/−3) at 2.04 eV.", "O₂ is taken as no richer than at 1000 K and 1 bar, and all else is at 0 K. With the Fermi level less than 2.43 eV below the conduction-band bottom its energy is below zero, so it would form until it had pushed the Fermi level back.", "The size correction reaches 3.7 eV, so the energy at a charge of −4 is less sure. The level (+4/+3) lies inside r²SCAN's own valence band, and would leave the gap if it moved with that edge to HSE06's. By this method, the last hole at a charge of +4 is bound hardly more deeply, if at all, than one that traps itself in the perfect crystal, which gains 0.76 eV with its self-interaction avoided. So it may belong or pass to the host, and that charge may not be stable. The charges −2 and −3 are stable by 0.23 eV at most, which is within this method's error, so they may not all be stable. Its structure at a charge of +4 and +3 isn't described here, and may differ by bonds that are broken or made. Only the nearest neighbours are listed, so longer bonds may be left out. HSE06 often makes so wide a gap too narrow, by a few tenths of an eV or, in the widest, by over 2 eV, so levels may lie further from one edge or both than is given, and one just inside the true gap may be missed. The edges' error also passes into the formation energies of charged states, and of those with a shallow or localised carrier."]}, "run_times": {"this_property": ["Our DFT code, r²SCAN single point (10 atoms, 4×4×4 k-mesh): 6 s on 4 vCPUs (AMD EPYC).", "Our DFT code, HSE06 single point with band energies (10 atoms, 50 k-points, bands at 6 k-points): 74 s on 16 vCPUs (AMD EPYC).", "Our DFT code, r²SCAN single point with band energies (10 atoms, 5×5×5 k-mesh, bands at 4 k-points): 5 s on 4 vCPUs (AMD EPYC).", "Our DFT code, r²SCAN DFPT Γ-point phonons, permittivity and Born charges with their ground state (10 atoms, 4×4×4 k-mesh, further k-points of its own for the field's response): 19 s on 16 vCPUs (AMD EPYC).", "pydefect, finite-size charge corrections, 78 runs: 2 to 3 s each on 4 vCPUs, summing to 2.9 min.", "Its runs, timed or not, include those on the perfect crystal, and any on an element, but not those behind its hull of competing phases."]}}